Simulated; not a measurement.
{"formula": "CaMgGe", "space_group": "Pnma", "property": "dielectric response", "method": {"name": "r²SCAN perturbation theory, at 0 K", "program": "dft", "known_error": "In our tests against measurements, in r²SCAN, electronic permittivities were typically 5% off (81 crystals)."}, "caution": "Some of these results are doubtful; see the notes after them.", "structure": {"cell": {"a": 7.5, "b": 4.439, "c": 8.33}, "sites": [["Ca", "4c", 0.0197, 0.25, 0.1805], ["Mg", "4c", 0.1428, 0.25, 0.5634], ["Ge", "4c", 0.2691, 0.25, 0.8856]], "relaxed_in": "r²SCAN", "starting_structure": "a calculated one from the Materials Project"}, "values": {"static_permittivity": null, "electronic_permittivity": null, "ionic_permittivity": null, "refractive_index": null, "principal_refractive_indices": null, "birefringence": null, "reflectance_below_the_gap": null, "electronic_polarisability_Å3_per_formula_unit": null, "static_permittivity_tensor": null, "electronic_permittivity_tensor": null, "born_charges_e": null, "infrared_active_frequencies_cm-1": null, "permittivity_that_each_adds": null, "other_optical_frequencies_cm-1": null, "highest_polar_longitudinal_frequency_cm-1": null}, "ground_state": {"method": "r²SCAN", "program": "dft", "energy_above_hull_meV_per_atom": 0, "magnetic_order": "none"}, "notes_on_the_results": {"notes": ["The k-mesh may be coarse for the vibrations. It wasn't refined further, since a small error in their forces would change the static permittivity by under 4%.", "The numbers that follow are only as calculated, and are too unsure to count as results. In r²SCAN the least direct gap is only 0.28 eV, which is too small for us to rely on the response to a field.", "Electronic permittivity ε∞, with the ions held: 15.20 along a, 15.53 along b and 17.10 along c, with a mean of 15.94. Well below the gap and above the vibrations, the mean gives a refractive index of 3.993, and the birefringence is 0.237. The least direct gap is only 0.28 eV in r²SCAN, whose gaps are usually too narrow, so the electronic permittivity and the figures that follow from it may be too large. In our tests r²SCAN's ε∞ was 7% above measurement in GaAs, but 29% in Cu₂O, whose band edge has d states.", "Born charges in e, as means over directions: Ca +2.27, Mg +1.56 (principal values +1.39, +1.48 and +1.82), Ge −3.84.", "Static permittivity, with the ions free and the cell held: 26.7 along a, 25.0 along b and 29.3 along c, with a mean of 27.0. Of the 11.1 that the ions add to the mean permittivity, 3.39 comes from the vibration at 154 cm⁻¹ (kinetic energy 60% Ca and 37% Ge), 2.95 from that at 159 cm⁻¹ (54% Ca and 41% Ge) and 2.65 from that at 160 cm⁻¹ (67% Ca and 33% Ge). The lowest vibration that adds 0.1 or more is at 127 cm⁻¹ (64% Ca, 25% Ge and 10% Mg), and adds 0.35. The polar vibrations' mean frequency, weighted by what each adds and taken over inverse squares, is 161 cm⁻¹.", "Optical vibrations at Γ, without the longitudinal shift, run from 96 to 274 cm⁻¹, and number 33. The lowest optical vibration's kinetic energy is 80% Ge and 13% Ca, and the highest one's 74% Mg and 25% Ca. With the field that a long polar wave brings, the highest frequency in any direction is 278 cm⁻¹, and that vibration's kinetic energy is 79% Mg, 11% Ge and 11% Ca.", "The remaining notes are on the crystal's structure and ground state.", "Learned potentials relaxed some other structures of this formula and put them higher, and DFT didn't calculate them, so one may still be lower.", "In r²SCAN, a gap as narrow as this crystal's is often half the real one, or less."]}, "run_times": {"this_property": ["r²SCAN DFPT Γ-point phonons, permittivity and Born charges with their ground state (12 atoms, 144 k-points, further k-points of its own for the field's response): 1.9 min on 16 vCPUs (AMD EPYC)."]}}